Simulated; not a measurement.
{"formula": "CaTiRuO6", "space_group": "P-3", "property": "electric field gradients and quadrupole couplings", "method": {"name": "r²SCAN", "program": "dft", "known_error": "In our tests on 74 crystals, none a known magnet or with a U, 83 quadrupole couplings lay typically 10% from the measured ones, but small ones can be far off, and in four salts with nearly degenerate d orbitals Fe's Mössbauer splittings were mostly 1.6 to 3 times too large."}, "notes": ["The gradients are for atoms at rest. Vzz is the tensor's principal value of largest size. A coupling is the size of eQVzz/h, for the isotope's tabulated quadrupole moment Q (Stone, IAEA, INDC(NDS)-0833, 2021). A site's number counts its element's sites in the structure's order.", "The gradients are those of the magnetic state, whose order, uneven filling of the orbitals or slight distortion can give a site a gradient or an asymmetry that the structure's symmetry forbids. Where it makes a site's atoms differ, the largest is given. An NQR line leaves out the hyperfine field of that order, which would split it.", "The remaining notes are on the crystal's structure and ground state.", "Without a U, r²SCAN can turn an insulating oxide or halide with moments into a metal.", "r²SCAN can give a metal moments that are too large, or that the real one lacks, and can choose the wrong order."], "caution": "The crystal's structure or ground state is in some doubt; see the notes after the results.", "values": {"sites": {"Ca1": {"Vzz_1e21_V_per_m2": -1.34, "asymmetry": 0.0, "isotope": "43Ca", "quadrupole_coupling_size_MHz": 1.32, "highest_NQR_line_MHz": 0.283}, "Ca2": {"Vzz_1e21_V_per_m2": -0.69, "asymmetry": 0.0, "isotope": "43Ca", "quadrupole_coupling_size_MHz": 0.677, "highest_NQR_line_MHz": 0.145}, "Ti": {"Vzz_1e21_V_per_m2": 1.84, "asymmetry": 0.0, "Vzz_axis": "along c", "isotope": "49Ti", "quadrupole_coupling_size_MHz": 11.0, "highest_NQR_line_MHz": 2.36}, "Ru": {"Vzz_1e21_V_per_m2": -1.8, "asymmetry": 0.0, "isotope": "101Ru", "quadrupole_coupling_size_MHz": 20.0, "highest_NQR_line_MHz": 6.01}, "O1": {"Vzz_1e21_V_per_m2": 3.92, "asymmetry": 0.73, "isotope": "17O", "quadrupole_coupling_size_MHz": 2.43, "highest_NQR_line_MHz": 0.671}, "O2": {"Vzz_1e21_V_per_m2": 4.45, "asymmetry": 0.41, "isotope": "17O", "quadrupole_coupling_size_MHz": 2.76, "highest_NQR_line_MHz": 0.802}}}, "structure": {"cell": {"a": 5.101, "c": 9.966}, "sites": [["Ca", "1a", 0, 0, 0], ["Ca", "1b", 0, 0, 0.5], ["Ti", "2d", "1/3", "2/3", 0.2363], ["Ru", "2d", "1/3", "2/3", 0.7396], ["O", "6g", 0.005, 0.3742, 0.6414], ["O", "6g", 0.0076, 0.6371, 0.8541]], "relaxed_in": "r²SCAN", "starting_structure": "a calculated one from the Alexandria database"}, "ground_state": {"method": "r²SCAN", "program": "dft", "energy_above_hull_meV_per_atom": 75, "magnetic_order": "ferromagnetic"}, "notes_on_the_results": {"notes": ["At Ca1, Ca2, Ru, O1 and O2, a coarser mesh of k-points may change the gradient by up to a quarter, or by 0.04 × 10²¹ V/m² where it is small.", "The remaining notes are on the crystal's structure and ground state.", "The crystal's relaxation began in space group P-31c with 18 atoms in the primitive cell, and didn't keep that symmetry.", "The ground state's Fermi level lies about 0.3 eV below a gap of about 0.6 eV, with 2 holes between them for every 18 atoms.", "The ground state leaves out spin–orbit coupling, which is strong on Ru, and can change or remove the moments, and with them the order and any gap."]}, "run_times": {"this_property": ["r²SCAN single point with electric field gradients, 2 runs (36 atoms, spin-polarised): 2.4 min (128 k-points) and 4.2 min (250 k-points) on 16 vCPUs (AMD EPYC)."]}}